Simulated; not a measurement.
{"formula": "CsCuPS3", "space_group": "P2_1/c", "property": "relaxed structure and formation energy", "method": {"name": "r²SCAN+rVV10", "program": "dft"}, "notes": ["A learned potential took the relaxation's first steps, and DFT finished it. No distortion of lower symmetry was looked for, except any that an order of spins or orbitals brings, so the crystal may be unstable against one.", "The hull is built from a list of measured and predicted phases of these elements, in the same method. Most of those were relaxed by a learned potential and then loosely by DFT, which in a few left the potential's cell as it was.", "In our tests the cohesive energies of 22 transition metals missed by 0.4 eV per atom on average, and a compound carries its elements' errors in proportion.", "A label such as Cs1 counts that element's sites, in the structure's order.", "The formation energy is relative to bcc Cs, fcc Cu, black P (measured enthalpies usually start from red P or else from white P, which lies higher) and orthorhombic S₈.", "Our list of phases has no other structure of this formula, so none was compared.", "r²SCAN+rVV10 puts Cu's and Ag's filled d levels too high, so such a compound's gap is typically 0.6 to 1.1 eV too narrow, and can close."], "values": {"formation_energy_eV_per_atom": -0.787, "energy_above_hull_meV_per_atom": 0, "cohesive_energy_eV_per_atom": 3.73, "band_gap_eV": 2.34, "gap_is_direct": false, "least_direct_gap_eV": 2.39, "density_g_per_cm3": 3.58, "volume_Å3_per_atom": 25.05, "magnetic_order": "none", "dimensions_of_bonding": 3, "is_polar": false, "nearest_neighbours_Å": {"P–S": 2.03, "Cu–S": 2.24, "Cs–Cu": 3.49, "Cs–S": 3.53}, "neighbours": {"Cs1": "11 S at 3.55 to 4.09 Å and 2 Cu at 3.55 and 4.07 Å [1 more S at 4.26 Å]", "Cs2": "1 Cu at 3.49 Å and 12 S at 3.53 to 4.20 Å [CsS₁₂ anticuboctahedron; 1 more Cu at 4.13 Å]", "Cu1": "3 S (1 at 2.24, 1 at 2.25 and 1 at 2.27 Å) and 1 Cu at 2.66 Å [CuS₃ trigonal plane]", "Cu2": "3 S (1 at 2.24, 1 at 2.25 and 1 at 2.27 Å), 1 Cu at 2.67 Å and 1 Cs at 3.49 Å [CuS₃ trigonal plane]", "P1 and P2": "3 S at 2.03 to 2.04 Å and 1 P at 2.26 Å", "S1, S2, S3 and S6": "1 P at 2.03 to 2.04 Å, 1 Cu at 2.25 to 2.27 Å (P–S–Cu 90 to 98°) and 4 Cs at 3.53 to 4.18 Å", "S4 and S5": "1 P at 2.04 Å, 1 Cu at 2.24 Å (P–S–Cu 99 to 100°) and 3 Cs at 3.54 to 3.94 Å"}, "shortest_distances_of_other_pairs_Å": {"Cs–P": 3.79}, "lowest_mixture_of_other_formulas": [{"formula": "Cs3CuP2S7", "space_group": "P2_1/c", "share_of_atoms": 0.415, "formation_energy_eV_per_atom": -0.929, "structure_is_by_analogy": true}, {"formula": "Cu3PS4", "space_group": "Pmn2_1", "share_of_atoms": 0.34, "formation_energy_eV_per_atom": -0.376, "structure_is_from": "the Materials Project"}, {"formula": "Cs4P2S6", "space_group": "P2_1/c", "share_of_atoms": 0.213, "formation_energy_eV_per_atom": -1.159, "structure_is_by_analogy": true}, {"formula": "Cu2P7", "space_group": "C2/m", "share_of_atoms": 0.032, "formation_energy_eV_per_atom": -0.149, "structure_is_from": "the Materials Project"}], "energy_above_that_mixture_meV_per_atom": -22}, "structure": {"cell": {"a": 9.46, "b": 12.731, "c": 10.28, "beta": 103.78}, "sites": [["Cs", "4e", 0.1148, 0.1824, 0.1216], ["Cs", "4e", 0.3639, 0.6532, 0.8306], ["Cu", "4e", 0.0475, 0.0473, 0.4032], ["Cu", "4e", 0.4778, 0.5994, 0.4595], ["P", "4e", 0.217, 0.0375, 0.8351], ["P", "4e", 0.2858, 0.5424, 0.164], ["S", "4e", 0.0047, 0.0759, 0.7611], ["S", "4e", 0.1381, 0.6602, 0.1079], ["S", "4e", 0.2503, 0.572, 0.4832], ["S", "4e", 0.2776, 0.0686, 0.5192], ["S", "4e", 0.342, 0.169, 0.8829], ["S", "4e", 0.4917, 0.5937, 0.242]], "relaxed_in": "r²SCAN+rVV10", "before_relaxation": {"source": "a calculated one from the Materials Project", "space_group": "P2_1/c", "cell": {"a": 9.717, "b": 13.221, "c": 10.702, "beta": 105.99}, "sites": [["Cs", "4e", 0.1115, 0.1841, 0.1178], ["Cs", "4e", 0.363, 0.6507, 0.8271], ["Cu", "4e", 0.0476, 0.0445, 0.4038], ["Cu", "4e", 0.4811, 0.5976, 0.4558], ["P", "4e", 0.2191, 0.0364, 0.833], ["P", "4e", 0.2833, 0.5415, 0.1664], ["S", "4e", 0.008, 0.0719, 0.7587], ["S", "4e", 0.135, 0.6538, 0.109], ["S", "4e", 0.2582, 0.5698, 0.477], ["S", "4e", 0.2761, 0.0642, 0.5246], ["S", "4e", 0.3396, 0.1646, 0.8837], ["S", "4e", 0.4865, 0.5927, 0.2452]]}}, "notes_on_the_results": {"notes": ["Its formula gives only the ratio of its atoms. Judged by their distances, some form P2S6 groups.", "Through its 3 S, each Cu shares corners with 3 P. Through its 3 S, each P shares corners with 3 Cu. That count leaves out Cs.", "The relaxed crystal is itself among the listed phases, one from the Materials Project, and the Materials Project or the COD lists a sample in its space group.", "No moments survive from a start with parallel spins.", "The band gap is indirect, from Γ to a point near k = (0.17, 0, −0.33). At their nearest, the two edges' k-points lie 0.21 Å⁻¹ apart. The least direct gap lies at Γ. Here k is in the reciprocal axes of the conventional cell."], "on_the_method": {"known_error": "On compounds with a large volume per atom in our tests, it missed measured formation enthalpies by 0.06 eV per atom and volumes by 1.7% on average. Its competing phases and elements may have used any of our builds. Put on one zero, their energies agreed within 0.13 meV per atom in nine of ten, but about one magnetic run in fifty ended in another state."}}, "run_times": {"relaxation_and_ground_state": ["The learned potential PET-MAD, first guess at the structure, which DFT may not use (48 atoms): 22 s on 4 vCPUs (AMD EPYC).", "r²SCAN+rVV10 single point, 2 runs (48 atoms): 24 s (36 k-points) and 26 s (8 k-points, spin-polarised) on 16 vCPUs (AMD EPYC).", "r²SCAN+rVV10 relaxation (48 atoms, 8 k-points, 7 steps): 31 s on 16 vCPUs (AMD EPYC).", "r²SCAN+rVV10 single point with band energies, 2 runs (48 atoms, 8 k-points): 27 s (bands at 24 k-points) and 34 s (bands at 34 k-points) on 16 vCPUs (AMD EPYC).", "Together these used 39 vCPU-minutes."]}}